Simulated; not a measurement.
{"formula": "LaY2Sb", "space_group": "Cmcm", "property": "magnetic ground state among collinear orders", "method": {"name": "r²SCAN+rVV10", "program": "dft", "known_error": "On metals with no moment on V to Ni or in an f shell in our tests, it told rightly whether a magnet has a net moment or is an antiferromagnet in 4 of 7, gave moments to 7 of 18 that have no magnetic order, and made weak magnets' moments several times too large. Its competing phases and elements may have used any of our builds. Put on one zero, their energies agreed within 0.13 meV per atom in nine of ten, but about one magnetic run in fifty ended in another state."}, "notes": ["The moments are spins alone, and a site's is that within a sphere whose radius is about 0.4 of its atom's shortest bond.", "The values with spin–orbit coupling rest on a further run, with no atom moved and the spins started along c. All the others leave it out.", "The polarisation is averaged over about 0.1 eV.", "r²SCAN+rVV10 can give a metal moments that are too large, or that the real one lacks, and can choose the wrong order."], "caution": "Some of these results are doubtful; see the notes after them.", "structure": {"cell": {"a": 4.213, "b": 12.456, "c": 9.647}, "sites": [["La", "4c", 0, 0.0552, 0.25], ["Y", "8f", 0, 0.3611, 0.0438], ["Sb", "4c", 0, 0.7634, 0.25]], "relaxed_in": "r²SCAN+rVV10", "starting_structure": "a calculated one from the Alexandria database"}, "values": {"magnetic_order": "ferromagnetic", "kind_of_order_is_decided_in_this_method": false, "net_moment_μB_per_formula_unit": 1.91, "magnetisation_T": 0.18, "site_moments_μB": {"La": 0.23, "Y": [0.29, 0.26]}, "spin_polarisation_at_fermi_level_percent": 48, "with_spin_orbit": {"sizes_of_spin_moments_μB": {"La": 0.22, "Y": 0.27}, "net_spin_moment_μB_per_formula_unit": 1.87}, "without_it_on_the_same_k_points": {"sizes_of_spin_moments_μB": {"La": 0.22, "Y": 0.27}, "net_spin_moment_μB_per_formula_unit": 1.87}, "list_of_orders": [{"order": "parallel spins", "energy_meV_per_magnetic_atom": -3.7}, {"order": "parallel spins (0.1 μB on La and 0.3 μB on only half of the Y)", "energy_meV_per_magnetic_atom": 0.7}, {"order": "spins opposed in none of the Y–Y pairs at 3.56 Å, none at 3.58 Å and all at 3.99 Å (no moment on La)", "energy_meV_per_magnetic_atom": 4.1}]}, "ground_state": {"method": "r²SCAN+rVV10", "program": "dft", "energy_above_hull_meV_per_atom": 42}, "notes_on_the_results": {"notes": ["By their coarse meshes of k-points, the list's energies can be several meV off.", "The magnetic order is undecided, since the lowest states are too close to rank with confidence. One of them has opposed spins and no net moment, and the values are for another.", "This is the lowest state found from 24 collinear starts. The list's distances and energies, per La or Y atom, are from rougher runs with fewer k-points, on the structure relaxed from parallel spins. With the two compared states relaxed and with the full k-points, the best other state lies 2.2 meV per La or Y atom higher. The list leaves out further states, from +4.9 up.", "In its magnetic order, a distortion shifts atoms by up to 0.01 Å, which is averaged out in the structure that is given."]}}